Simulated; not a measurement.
{"material": "amorphous Si₄₁N₃₀H₂₉ at 2.366 g/cm³", "family": "covalent amorphous films", "design": {"base": "Si", "second": "N", "second_percent": 30, "third": "H", "third_percent": 29, "fourth": null, "fourth_percent": 0, "packing": 94}, "nominal_atomic_percent": {"H": 29.0, "N": 30.0, "Si": 41.0}, "method": "One cell of this glass, which learned potentials quenched from the melt and DFT then relaxed. One cell's values scatter about the glass's. Springs hindered gas molecules from forming while it was hot, and where there is Si they also hinder any O from bonding to C or H. The density is an input. So fast a quench leaves far more dangling bonds than a real film has, and the composition may really crystallise or unmix. VASP then calculated the cells in r²SCAN+rVV10 at one k-point, without spin. A cell counts as relaxed if no force is over 0.15 eV/Å. A learned potential proposes how the ions follow a strain or a field, and directions in which it slides are pinned. That can leave one cell's modulus a fifth too high. The moduli are Voigt's averages, an upper bound. Neighbours are counted within 0.4 Å of the sum of their covalent radii but not across four-membered rings, and their means are over the atoms other than hydrogen. The mean bond length averages each kind of bond's median, and leaves out bonds to hydrogen. The formation energy is from the elements' crystals and molecules, whose runs had their own cutoff and k-meshes, with no correction. The electrons' responses are plain r²SCAN's. The spectrum is of independent electrons on a finer mesh, with the empty bands raised by HSE06's shift. The index is at 633 nm, from ε∞ in a finite field, with that spectrum's dispersion. A defect's absorption can pull a cell's index below √ε∞.", "check_against_measurements": {"summary": "Against measurements on deposited films, at their measured densities, this method's mean error, and its root-mean-square error in a change, were: Young's modulus 15% high and 31% (9 cases, and 4 with no value); index 31% high and 76% (10 cases, and 7 with no value); dielectric constant κ 4% low and 23% (13 cases, and 1 with no value). Over amorphous materials of all sorts, they were 1% high and 2% for 50 bond lengths, and 1% high and 13% for 53 coordination numbers. The index did no better than predicting no change. No formation energy or thermal conductivity was compared.", "properties": {"Young's modulus": {"bar": "missed, with an error in a change of 31%, against a bar of 22% and 143% for predicting no change", "least_change_taken_as_resolved": "37%"}, "dielectric constant κ": {"bar": "missed, with an error in a change of 23%, against a bar of 15% and 40% for predicting no change", "least_change_taken_as_resolved": "27%"}, "mean bond length": {"bar": "missed, with an error in a change of 2.7% among films, against a bar of 2% and 22% for predicting no change", "least_change_taken_as_resolved": "4%"}, "mean coordination number": {"bar": "missed, with an error in a change of 13% (15% among films), against a bar of 10% and 69% for predicting no change", "least_change_taken_as_resolved": "17%"}}, "failed": {"refractive index": "an error in a change of 76%, against a bar of 3.5% and 18% for predicting no change"}}, "atoms_in_the_cell": {"H": 36, "N": 38, "Si": 51}, "density_g_per_cm3": 2.366, "youngs_modulus_gpa": 140.77, "mean_coordination": 3.562, "mean_bond_length_angstrom": 1.857, "formation_energy_ev_per_atom": -0.548, "pressure_gpa": 0.292, "static_dielectric_constant": 8.357, "refractive_index": 2.373, "bulk_modulus_gpa": 83.396, "shear_modulus_gpa": 57.756, "electronic_dielectric_constant": 5.007, "hse06_gap_between_levels_at_gamma_ev": 2.229, "failures": [], "structure_from_the_learned_potential": {"cubic_cell_side_angstrom": 11.198, "positions_angstrom": {"H": [[3.214, 6.204, 3.123], [1.257, 7.453, 0.348], [7.499, 5.364, 7.85], [1.266, 1.181, 4.007], [0.095, 10.548, 6.27], [3.905, 2.606, 1.181], [1.784, 2.195, 7.76], [8.257, 7.935, 8.412], [2.242, 4.278, 4.074], [2.596, 10.963, 2.881], [0.678, 2.386, 5.891], [2.265, 1.584, 1.822], [1.718, 10.2, 0.607], [7.737, 1.57, 5.352], [1.596, 5.455, 10.484], [3.107, 4.956, 6.377], [7.58, 0.701, 10.114], [3.395, 11.161, 0.2], [6.35, 8.74, 9.988], [1.342, 11.171, 7.818], [0.028, 9.888, 9.458], [10.265, 2.368, 10.623], [0.993, 4.379, 6.661], [9.543, 6.307, 7.596], [4.244, 3.788, 3.143], [1.107, 2.682, 0.086], [7.599, 6.171, 5.625], [10.13, 8.815, 7.573], [2.669, 9.525, 9.6], [4.015, 0.927, 3.031], [7.591, 6.75, 9.83], [10.639, 5.798, 5.717], [4.447, 10.374, 9.674], [8.329, 8.075, 6.031], [1.819, 6.436, 5.728], [2.466, 8.048, 1.074]], "N": [[6.816, 3.602, 3.282], [0.262, 3.071, 2.553], [6.691, 2.347, 0.825], [8.489, 10.72, 1.626], [9.224, 5.064, 9.846], [5.114, 4.855, 0.828], [2.409, 9.943, 5.332], [5.409, 4.981, 5.203], [0.041, 8.285, 5.26], [9.439, 7.793, 3.204], [10.559, 9.123, 0.611], [4.92, 6.379, 7.644], [3.542, 3.772, 10.11], [6.62, 9.144, 2.991], [10.246, 6.324, 1.015], [4.151, 9.083, 7.29], [7.963, 4.735, 0.987], [6.528, 3.967, 9.779], [9.379, 4.845, 3.23], [3.807, 8.761, 3.11], [6.539, 0.742, 3.101], [5.146, 1.571, 9.693], [5.012, 10.507, 4.909], [10.784, 7.351, 9.622], [8.96, 1.974, 2.785], [4.979, 2.197, 4.995], [4.787, 3.45, 7.569], [5.919, 10.855, 0.605], [11.114, 0.406, 1.852], [2.14, 4.598, 1.381], [9.785, 10.545, 4.1], [7.916, 8.214, 0.822], [0.618, 6.17, 3.425], [1.401, 8.604, 7.666], [5.505, 7.741, 5.17], [0.85, 9.225, 2.935], [7.005, 6.42, 3.123], [4.143, 0.637, 7.194]], "Si": [[3.867, 8.195, 1.434], [1.061, 9.296, 6.156], [5.376, 7.901, 6.912], [3.893, 10.41, 6.217], [3.927, 6.63, 9.138], [7.593, 8.52, 7.239], [7.974, 4.396, 8.852], [7.44, 1.541, 6.827], [6.25, 1.11, 10.943], [7.745, 4.926, 2.689], [2.398, 4.896, 9.36], [2.395, 9.694, 3.579], [10.329, 5.89, 8.775], [8.93, 9.579, 0.398], [1.538, 1.113, 8.754], [6.841, 10.594, 2.083], [7.274, 2.152, 2.482], [2.949, 8.599, 8.457], [6.572, 4.016, 0.304], [9.586, 0.366, 2.635], [10.551, 8.973, 3.837], [3.612, 3.948, 0.655], [0.501, 6.606, 5.112], [3.907, 0.565, 8.943], [5.16, 1.982, 6.695], [5.311, 3.661, 4.138], [4.533, 4.966, 6.707], [10.007, 3.225, 3.452], [2.073, 5.274, 2.993], [9.599, 4.882, 0.306], [0.574, 3.753, 0.965], [10.261, 6.284, 2.73], [11.028, 7.538, 0.112], [6.413, 6.334, 4.778], [0.615, 4.29, 8.089], [7.78, 7.901, 2.554], [5.255, 9.002, 4.042], [4.958, 6.51, 0.218], [6.871, 7.582, 10.791], [9.864, 0.063, 5.685], [5.093, 0.79, 4.006], [8.89, 10.971, 9.628], [4.99, 3.277, 9.269], [10.413, 2.367, 5.659], [0.535, 10.052, 1.438], [11.144, 8.68, 8.619], [9.307, 2.778, 7.708], [10.433, 1.545, 9.404], [8.295, 10.691, 7.38], [1.027, 1.526, 2.592], [4.44, 10.09, 0.13]]}}, "structure_relaxed_by_dft": {"cubic_cell_side_angstrom": 11.198, "positions_angstrom": {"H": [[3.254, 6.14, 3.157], [1.297, 7.433, 0.331], [7.379, 5.558, 7.94], [1.277, 1.193, 4.059], [0.067, 10.623, 6.247], [3.876, 2.585, 1.167], [2.063, 2.48, 7.487], [8.295, 7.826, 8.478], [2.193, 4.234, 4.099], [2.642, 10.902, 2.873], [0.547, 2.479, 5.923], [2.267, 1.55, 1.849], [1.766, 10.262, 0.69], [7.71, 1.229, 5.358], [1.691, 5.598, 10.558], [3.1, 4.922, 6.373], [7.532, 0.719, 10.097], [3.405, 11.019, 11.14], [6.557, 8.672, 9.916], [1.295, 0.315, 7.421], [10.872, 10.078, 9.423], [10.306, 2.58, 10.411], [0.885, 4.323, 6.785], [9.543, 6.351, 7.562], [4.209, 3.818, 3.148], [1.074, 2.684, 0.049], [7.676, 6.091, 5.612], [10.195, 8.754, 7.517], [2.487, 9.185, 10.115], [3.975, 0.955, 2.993], [7.586, 6.593, 9.928], [10.63, 5.811, 5.73], [4.729, 9.376, 10.017], [8.405, 7.978, 6.106], [1.828, 6.436, 5.795], [2.396, 7.935, 1.296]], "N": [[6.791, 3.595, 3.229], [0.24, 3.049, 2.545], [6.619, 2.306, 0.778], [8.476, 10.698, 1.608], [9.19, 5.084, 9.805], [5.111, 4.85, 0.815], [2.403, 9.979, 5.336], [5.427, 4.983, 5.207], [0.087, 8.312, 5.324], [9.455, 7.781, 3.227], [10.593, 9.118, 0.635], [4.868, 6.407, 7.632], [3.53, 3.805, 10.093], [6.616, 9.123, 2.961], [10.266, 6.308, 0.997], [4.21, 9.094, 7.21], [7.962, 4.69, 0.94], [6.49, 3.884, 9.749], [9.37, 4.835, 3.186], [3.803, 8.665, 3.213], [6.518, 0.724, 3.059], [5.004, 1.451, 9.657], [5.021, 10.512, 4.852], [10.776, 7.423, 9.614], [8.921, 1.962, 2.758], [4.998, 2.2, 4.955], [4.821, 3.428, 7.541], [5.868, 10.798, 0.604], [11.105, 0.395, 1.906], [2.127, 4.569, 1.403], [9.754, 10.537, 4.122], [7.966, 8.179, 0.822], [0.629, 6.174, 3.449], [1.47, 8.947, 7.828], [5.636, 7.745, 5.185], [0.841, 9.228, 2.979], [7.022, 6.404, 3.106], [4.064, 0.652, 7.107]], "Si": [[3.819, 8.148, 1.532], [1.09, 9.375, 6.221], [5.405, 7.912, 6.913], [3.915, 10.409, 6.167], [3.883, 6.814, 9.102], [7.655, 8.438, 7.304], [7.866, 4.473, 8.814], [7.333, 1.306, 6.827], [6.203, 1.031, 10.869], [7.734, 4.91, 2.639], [2.446, 5.024, 9.412], [2.406, 9.655, 3.614], [10.305, 5.958, 8.768], [8.95, 9.58, 0.354], [1.599, 1.393, 8.396], [6.821, 10.573, 2.041], [7.233, 2.133, 2.418], [3.111, 9.076, 8.686], [6.545, 3.974, 0.271], [9.549, 0.346, 2.631], [10.559, 8.968, 3.889], [3.606, 3.935, 0.649], [0.514, 6.623, 5.146], [3.702, 0.39, 8.849], [5.107, 1.951, 6.659], [5.304, 3.678, 4.119], [4.53, 4.967, 6.714], [9.97, 3.213, 3.419], [2.078, 5.249, 3.021], [9.594, 4.871, 0.268], [0.572, 3.737, 0.971], [10.273, 6.275, 2.727], [11.064, 7.546, 0.115], [6.476, 6.307, 4.781], [0.622, 4.326, 8.239], [7.792, 7.894, 2.548], [5.286, 8.979, 4.056], [4.937, 6.526, 0.221], [6.909, 7.538, 10.81], [9.801, 0.078, 5.7], [5.072, 0.792, 3.955], [9.231, 11.058, 9.685], [4.93, 3.182, 9.25], [10.296, 2.426, 5.626], [0.554, 10.057, 1.472], [11.144, 8.784, 8.637], [8.969, 2.809, 7.524], [10.699, 2.259, 9.022], [8.383, 10.603, 7.53], [1.026, 1.513, 2.63], [4.413, 9.939, 0.159]]}}, "run_times": ["melt and quenches on learned NEPs in LAMMPS, and an anneal on PET-MAD-S 1.6, 6 runs (125 to 126 atoms): 5,093 to 6,579 s each on 4 vCPUs (AMD EPYC).", "r²SCAN+rVV10 relaxation in VASP, 6 runs (125 to 126 atoms): 405 to 4,115 s each on 16 vCPUs (AMD EPYC).", "r²SCAN response to a field in VASP, 4 runs (125 to 126 atoms): 969 to 1,302 s each on 16 vCPUs (AMD EPYC, Intel Xeon).", "r²SCAN+rVV10 force constants in VASP, 4 runs (125 to 126 atoms): 725 to 873 s each on 16 vCPUs (AMD EPYC, Intel Xeon).", "r²SCAN+rVV10 elastic constants in VASP, 6 runs (125 to 126 atoms): 729 to 1,375 s each on 16 vCPUs (AMD EPYC, Intel Xeon).", "HSE06 levels in VASP, 4 runs (125 to 126 atoms): 118 to 181 s each on 16 vCPUs (AMD EPYC, Intel Xeon).", "r²SCAN optical spectrum in VASP, 4 runs (125 to 126 atoms): 487 to 755 s each on 16 vCPUs (AMD EPYC)."]}